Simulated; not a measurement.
{"material": "amorphous Hf₅₉Si₂₃Y₁₈ oxide", "nominal_atomic_percent": {"Hf": 20.27, "O": 65.64, "Si": 7.9, "Y": 6.19}, "how_its_cells_were_made": "The learned potential PET-MAD-S 1.6 cooled 6 melts of about 98 atoms (starting temperature 4400 to 4500 K) at 97 to 290 K/ps, with its pressure corrected to DFT's, to 45% of their starting temperature, and then to 300 K in a few ps. VASP, in r²SCAN+rVV10 without spin, then relaxed each glass's atoms and volume at 0 K. Springs kept the hot anions from pairing. So fast a quench leaves more disorder than a real glass has, and the composition may really crystallise or unmix.", "cell": "Number 1 of 6. One cell's values scatter about the glass's.", "atoms_in_the_cell": {"Hf": 20, "O": 65, "Si": 8, "Y": 6}, "structure": {"method": "A learned potential's quench, last relaxed in r²SCAN+rVV10 by our DFT code.", "cubic_cell_side_angstrom": 10.871, "positions_angstrom": {"Hf": [[8.79, 0.52, 7.61], [2.34, 7.41, 5.0], [0.11, 0.4, 0.08], [3.27, 2.58, 6.62], [9.21, 6.04, 0.28], [8.13, 7.32, 8.3], [6.16, 7.4, 0.29], [8.16, 2.39, 10.43], [8.16, 9.87, 10.42], [1.76, 6.22, 7.83], [3.4, 10.61, 5.18], [3.43, 5.46, 10.58], [10.18, 6.65, 5.4], [5.38, 1.23, 8.86], [6.37, 1.33, 5.59], [7.06, 7.05, 3.46], [9.45, 4.32, 8.12], [10.41, 1.54, 5.0], [4.23, 8.42, 8.18], [5.98, 4.66, 8.24]], "O": [[2.81, 9.21, 3.67], [6.23, 8.33, 7.47], [9.71, 4.6, 1.72], [10.54, 7.34, 0.99], [8.45, 1.46, 5.68], [3.25, 6.61, 6.64], [3.88, 3.93, 4.84], [6.11, 7.86, 4.95], [8.55, 9.45, 8.47], [2.28, 8.1, 8.69], [1.18, 3.22, 2.21], [1.61, 5.93, 9.88], [4.52, 7.61, 10.0], [0.59, 9.84, 9.66], [4.45, 1.32, 10.79], [4.42, 10.28, 8.6], [5.34, 10.23, 5.71], [9.71, 6.37, 9.13], [6.47, 3.16, 4.65], [9.67, 10.73, 3.9], [6.43, 9.42, 0.59], [1.48, 2.76, 5.14], [3.19, 3.58, 0.27], [0.82, 7.68, 6.63], [8.88, 7.55, 6.5], [8.14, 8.83, 3.23], [1.62, 0.57, 3.84], [10.29, 3.28, 6.23], [2.48, 0.7, 6.67], [7.9, 5.2, 7.49], [9.48, 10.15, 1.0], [5.27, 2.49, 7.06], [6.01, 5.31, 3.66], [10.02, 2.15, 0.82], [10.84, 5.39, 7.05], [4.11, 5.14, 8.8], [10.57, 0.27, 6.65], [6.79, 0.59, 7.49], [6.9, 0.36, 3.6], [9.72, 2.72, 3.41], [9.38, 0.67, 9.71], [1.98, 4.09, 7.18], [3.05, 9.02, 6.31], [2.84, 7.13, 1.21], [1.27, 9.97, 1.55], [6.63, 6.2, 9.41], [3.65, 0.47, 2.35], [3.47, 6.46, 3.65], [5.62, 5.12, 6.34], [4.83, 5.7, 1.19], [7.55, 6.23, 1.51], [8.75, 2.45, 8.28], [7.19, 2.49, 1.38], [8.71, 6.04, 4.09], [0.41, 7.83, 4.17], [1.74, 1.44, 10.61], [4.26, 1.51, 4.9], [5.37, 7.8, 2.28], [7.8, 9.83, 5.64], [6.39, 3.07, 9.43], [8.12, 7.83, 10.46], [8.97, 4.22, 10.13], [3.45, 2.26, 8.74], [6.91, 0.66, 10.24], [1.05, 5.4, 4.93]], "Si": [[0.83, 4.13, 5.96], [8.12, 10.26, 4.06], [6.4, 9.01, 5.99], [3.13, 2.18, 10.35], [2.33, 10.46, 2.7], [10.48, 3.19, 2.01], [4.08, 6.78, 2.22], [5.42, 4.44, 4.93]], "Y": [[1.41, 8.04, 10.73], [7.79, 3.97, 2.93], [5.84, 0.56, 1.45], [2.83, 2.63, 3.33], [10.29, 8.84, 2.57], [1.2, 9.75, 7.55]]}}, "density": {"method": "The volume that VASP's r²SCAN+rVV10 gave after the learned potential's quench.", "known_error": "It was 4% from the measured density (root mean square) in 45 oxide glasses and dense films.", "g_per_cm3": 6.94}, "thermal_conductivity": {"method": "Calculated by the harmonic theory of Allen and Feldman, in r²SCAN+rVV10 without spin, by our plane-wave PAW DFT code. That relaxed the cell's atoms again at its volume, to 0.003 eV/Å, and found its force constants by perturbation theory, at 500 eV and Γ. They were interpolated to 4×4×4 wavevectors, with the long-ranged forces of the Born charges. A mode's diffusivity sums its couplings to the others by the heat flux, and we gave that sum's delta function a Gaussian's standard deviation of 1.2 meV, which is four spacings of the lower half of the modes. The modes have Bose–Einstein statistics, and the structure is frozen at every temperature. Anharmonicity, the long free paths of sound waves, any electrons' heat and a film's interfaces are left out.", "known_error": "It usually reads low, and it failed its check on films. For about 55 bulk oxide glasses at room temperature, it gave a median 0.8 of the measured value, and 0.65 to 1.1 for eight in ten. About a quarter of those were measured as diffusivities, which we multiplied by our own heat capacities. For 19 oxide and nitride films the median was 0.8 too, but that range was 0.5 to 1.6, and it predicted the changes between one laboratory's films no better than assuming none. In–Zn and In–Ga–Zn oxides read 0.45 to 0.75, and no oxide of Hf or Zr could be checked. Other temperatures are nearly unchecked, and the cold values can be much lower still, as Si₃N₄'s was at 100 K.", "at_300_k_w_per_m_k": 0.693, "along_x_y_and_z_at_300_k_w_per_m_k": [0.659, 0.747, 0.674], "by_temperature_w_per_m_k": {"100 K": 0.349, "150 K": 0.477, "200 K": 0.572, "250 K": 0.642, "300 K": 0.693, "400 K": 0.759, "500 K": 0.797, "600 K": 0.82}}, "dielectric_response": {"method": "Perturbation theory in r²SCAN+rVV10 by our DFT code, on a shifted 2×2×2 mesh, with the ions' part from the harmonic modes at Γ. One soft mode can dominate that part in a cell.", "known_error": "These weren't themselves checked against measurements. In 356 oxide cells both constants were a median 2% above those of a method in VASP, whose static constant erred by about 25% against measured oxides. That one was 1.6 to 1.8 times too high for five of nine films with much La or Zr, and only 0.4 to 0.6 of the four highest measured constants, those of Nb₂O₅, SrTa₂O₆, LaLuO₃ and a bismuth borate.", "electronic_dielectric_constant": 3.68, "static_dielectric_constant": 13.7, "mean_born_charges_e": {"Hf": 4.71, "O": -2.24, "Si": 3.47, "Y": 3.89}}, "notes_on_the_results": {"remarks": ["1 of the 6 melts showed Bragg peaks at first, and ended amorphous only when cooled again, faster."]}, "run_times": ["r²SCAN+rVV10 relaxation, perturbation theory with a field and Allen–Feldman sums in our DFT code (99 atoms): 737 s on 16 vCPUs (AMD EPYC)."]}